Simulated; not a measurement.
{"formula": "Sn2P2S6", "space_group": "Pc", "property": "an insulator's quasiparticle gap, as photoemission measures it", "method": {"name": "a repeat of G₀W₀, starting from the crystal as relaxed in r²SCAN", "program": "VASP 6.6.1", "settings": {"start": "r²SCAN"}, "as_run": ["G₀W₀ was repeated only on a coarser k-mesh and with the smaller bases, with no estimate of the repeat's own error. The corrections for finer meshes and for the largest basis are our DFT code's in both results, and are unchecked."], "by_quantity": ["band gap, least direct gap: G₀W₀ from r²SCAN"], "the_first_calculation_in_general": "One step of many-body perturbation theory corrects a starting functional's band edges for screened exchange and correlation. Excitons, phonons and spin–orbit coupling, which usually lower absorption edges, are left out. Started from r²SCAN it averaged 0.1 eV above 24 simple solids' measured gaps, and started from HSE06 0.3, scattering by 0.2. From r²SCAN, shallow filled d levels left gaps too narrow, by 1.4 eV in CuCl and 0.5 in ZnO, probably partly because our basis is incomplete. Our DFT code calculates the quasiparticle levels. Our own scripts extrapolate them in plane waves and k-points, interpolate the corrections onto the crystal's denser bands, and for heavy atoms may estimate spin–orbit coupling from its effect in r²SCAN."}, "caution": "Some of these results are doubtful; see the notes after them.", "structure": {"cell": {"a": 6.601, "b": 7.577, "c": 11.885, "beta": 123.88}, "sites": [["Sn", "2a", 0, 0.1042, 0], ["Sn", "2a", 0.4599, 0.3623, 0.5175], ["P", "2a", 0.08, 0.3628, 0.6414], ["P", "2a", 0.3289, 0.1435, 0.7708], ["S", "2a", 0.101, 0.0527, 0.2494], ["S", "2a", 0.3121, 0.4507, 0.1524], ["S", "2a", 0.4889, 0.0681, 0.6723], ["S", "2a", 0.5569, 0.2309, 0.9612], ["S", "2a", 0.8575, 0.2513, 0.4562], ["S", "2a", 0.905, 0.4525, 0.726]], "relaxed_in": "r²SCAN", "starting_structure": "a measured one from the Crystallography Open Database"}, "values": {"band_gap_by_G₀W₀_from_r²SCAN_in_eV": 3.28, "least_direct_gap_by_G₀W₀_from_r²SCAN_in_eV": 3.36, "excess_of_the_least_direct_gap_over_the_band_gap_by_G₀W₀_from_r²SCAN_in_eV": 0.09}, "notes_on_the_results": {"notes": ["VASP repeated G₀W₀ from r²SCAN on the ground state's structure, with its own PAW files, on 2 k-points. A band edge lies off that mesh, so the two codes are taken to differ there as they do on it. VASP also repeated the runs that extrapolate the basis, up to a cutoff of 165 eV in the screening, on a coarse mesh. The corrections for finer meshes and higher cutoffs are our DFT code's.", "Band gap by G₀W₀: 3.28 eV with VASP's runs in place of those of our DFT code, against 3.26 from our DFT code alone. The least direct gap is 3.36 eV, against 3.35.", "G₀W₀ was repeated only on a coarser k-mesh and with the smaller bases, with no estimate of the repeat's own error. The corrections for finer meshes and for the largest basis are our DFT code's in both results, and are unchecked."]}, "run_times": {"this_calculation": ["VASP, G₀W₀@r²SCAN quasiparticle energies with their ground state, 2 runs (20 atoms, 2 k-points): 19 min (1,296 bands, 105 eV screening cutoff) and 25 min (1,216 bands, 100 eV screening cutoff) on 16 vCPUs.", "VASP, G₀W₀@r²SCAN quasiparticle energies with their ground state (20 atoms, 2 k-points, 2,460 bands, 165 eV screening cutoff): 20 min on 60 vCPUs (Intel Xeon).", "Together these used 32 vCPU-hours."]}}